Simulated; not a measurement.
{"formula": "CaSnO3", "space_group": "Pnma", "property": "relaxed structure and ground state", "method": {"name": "LAK", "program": "VASP 6.6.1", "in_general": "The crystal is relaxed with density functional theory in VASP, a plane-wave PAW code, using LAK, a meta-GGA functional, with spin. DFT starts from a learned potential's guess (PET-MAD or PET-OMat) where that lies near the starting structure, and from the starting structure too where the guess goes far. A few collinear magnetic orders are tried wherever a moment survives, and the relaxation keeps the starting symmetry unless such an order lowers it. All this is at 0 K, for perfectly ordered crystals, without zero-point energy, spin–orbit coupling, a Hubbard U or long-range dispersion forces. VASP gives the energies, forces and stresses, and our own optimiser moves the atoms and the cell, with the stress corrected for the finite cutoff."}, "structure": {"cell": {"a": 5.719, "b": 7.952, "c": 5.545}, "sites": [["Ca", "4c", 0.0531, 0.25, 0.4862], ["Sn", "4a", 0, 0, 0], ["O", "4c", 0.4601, 0.25, 0.6043], ["O", "8d", 0.2011, 0.5548, 0.6975]], "relaxed_in": "LAK", "starting_structure": "a measured one from the Crystallography Open Database", "before_relaxation": {"space_group": "Pnma", "cell": {"a": 5.681, "b": 7.906, "c": 5.532}, "sites": [["Ca", "4c", 0.0509, 0.25, 0.4869], ["Sn", "4a", 0, 0, 0], ["O", "4c", 0.4615, 0.25, 0.5994], ["O", "8d", 0.2019, 0.5514, 0.6992]]}}, "values": {"volume_Å3_per_atom": 12.61, "density_g_per_cm3": 5.45, "formation_energy_eV_per_atom": -2.52, "band_gap_eV": 3.36, "least_direct_gap_eV": 3.47, "magnetic_order": "none"}, "measured": ["Measured at an unlisted temperature: a = 5.681 Å, b = 7.906 Å and c = 5.532 Å (Vegas et al., Acta Crystallographica B, 1986; COD 9015404). The relaxed volume is 1.5% larger. In the measured cell, the relaxed fractional coordinates put every atom within 0.03 Å of its measured place."], "notes_on_the_results": {"notes": ["Relaxed CaSnO₃: space group Pnma, 20 atoms in the primitive cell, 12.61 Å³ per atom, 5.45 g/cm³", "Neighbours: Ca has 8 O at 2.33 to 2.82 Å [1 more O at 3.32 Å]. Sn has 6 O at 2.08 Å [SnO₆ octahedron]. O1 has 2 Sn at 2.08 Å (145° apart) and 2 Ca at 2.33 and 2.42 Å. O2 has 2 Sn at 2.08 Å (147° apart) and 3 Ca (1 at 2.36, 1 at 2.64 and 1 at 2.82 Å). The shortest Ca–Sn distance is 3.24 Å, Ca–Ca 3.88 Å and Sn–Sn 3.98 Å.", "Formation energy: −2.520 eV per atom, from fcc Ca (space group Fm-3m), grey Sn (space group Fd-3m) and O₂ molecules.", "Magnetism: no moments survive from a start with parallel spins.", "Band gap (LAK): 3.36 eV, indirect, from the zone-boundary point k = (0.5, 0, 0.5) to Γ. The least direct gap is 3.47 eV, at Γ. Here k is in the reciprocal axes of the conventional cell."]}, "run_times": {"this_calculation": ["VASP, LAK single point, 2 runs (20 atoms): 7.0 min (24 k-points, spin-polarised, light settings) and 16 min (90 k-points) on 4 vCPUs.", "The learned potential PET-OMat, finite-difference Hessian to precondition DFT's relaxation (20 atoms): 8 s on 4 vCPUs (Intel Xeon).", "VASP, LAK relaxation (20 atoms, 24 k-points, 4 steps): 5.2 min on 16 vCPUs (AMD EPYC).", "VASP, LAK single point with band energies (20 atoms, 36 k-points, bands at 79 k-points): 11 min on 16 vCPUs (Intel Xeon).", "Together these used 6.0 vCPU-hours."]}}